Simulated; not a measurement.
{"formula": "Hf2MnCo6", "space_group": "Fmmm", "property": "magnetic ground state among collinear orders", "method": {"name": "r²SCAN", "program": "dft", "known_error": "On metals of V to Ni other than oxides and halides in our tests, it told rightly whether a magnet has a net moment or is an antiferromagnet in 82 of 96, made strong magnets' net moments 14% too large on average, and gave moments to 13 of 22 that have no magnetic order. Its competing phases and elements may have used any of our builds. Put on one zero, their energies agreed within 0.13 meV per atom in nine of ten, but about one magnetic run in fifty ended in another state."}, "notes": ["The moments are spins alone, and a site's is that within a sphere whose radius is about 0.4 of its atom's shortest bond.", "A label such as Co1 counts that element's sites, in the structure's order.", "The values with spin–orbit coupling rest on a further run, with no atom moved and the spins started along c. All the others leave it out.", "Moments that are too large can reverse the polarisation's sign, as they do in iron.", "r²SCAN puts the magnetic metals Cr, Fe and Co too low in energy beside many of their compounds, so one that has been made can seem unstable, most of all where that element is among its competing phases.", "In our tests r²SCAN made most magnetic metals' net moments too large, a few by over half. A weak moment can be several times too large, and even a large one may not be real."], "caution": "Some of these results are doubtful; see the notes after them.", "values": {"magnetic_order": "ferromagnetic", "kind_of_order_is_decided_in_this_method": true, "net_moment_μB_per_formula_unit": 11.2, "magnetisation_T": 1.1, "site_moments_μB": {"Hf": -0.31, "Mn": 2.91, "Co1": 1.79, "Co2": 1.67}, "spin_polarisation_at_fermi_level_percent": -42, "with_spin_orbit": {"sizes_of_spin_moments_μB": {"Hf": 0.31, "Mn": 2.92, "Co": {"from": 1.67, "to": 1.79}}, "net_spin_moment_μB_per_formula_unit": 11.22}, "without_it_on_the_same_k_points": {"sizes_of_spin_moments_μB": {"Hf": 0.31, "Mn": 2.91, "Co": {"from": 1.67, "to": 1.79}}, "net_spin_moment_μB_per_formula_unit": 11.22}, "list_of_orders": [{"order": "parallel spins", "energy_meV_per_magnetic_atom": 0}, {"order": "spins opposed in none of the Co1–Co1 pairs at 2.28 Å, all of the Co2–Co2 pairs at 2.31 Å, none of the Co1–Mn pairs at 2.43 Å and none of the Co1–Co2 pairs at 2.48 Å", "energy_meV_per_magnetic_atom": 88}, {"order": "parallel spins on Mn and Co2 with Co1 opposed (0.3 to 1.6 μB on Co)", "energy_meV_per_magnetic_atom": 109}, {"order": "Co opposed to Mn (spins opposed in none of the Co1–Co1 pairs at 2.28 Å, none of the Co2–Co2 pairs at 2.31 Å, all of the Co1–Mn pairs at 2.43 Å and none of the Co1–Co2 pairs at 2.48 Å)", "energy_meV_per_magnetic_atom": 139}, {"order": "spins opposed in all of the Co1–Co1 pairs at 2.28 Å, none of the Co2–Co2 pairs at 2.31 Å, half of the Co1–Mn pairs at 2.43 Å and half of the Co1–Co2 pairs at 2.48 Å (1.0 to 1.4 μB on Co)", "energy_meV_per_magnetic_atom": 221}]}, "structure": {"cell": {"a": 4.567, "b": 8.593, "c": 12.073}, "sites": [["Hf", "8i", 0, 0, 0.3598], ["Mn", "4a", 0, 0, 0], ["Co", "8e", 0.25, 0.25, 0], ["Co", "16m", 0, 0.1701, 0.1731]], "relaxed_in": "r²SCAN", "starting_structure": "a calculated one, made by putting other elements into a structure from the Materials Project or the Crystallography Open Database and relaxing it with the learned potential PET-OMat"}, "ground_state": {"method": "r²SCAN", "program": "dft", "energy_above_hull_meV_per_atom": 54}, "notes_on_the_results": {"notes": ["By their coarse meshes of k-points, the list's energies can be several meV off.", "The polarisation is averaged over about 0.1 eV, and is negative since it favours the minority spin.", "The crystal's relaxation began in space group C2/m with 9 atoms in the primitive cell, and ended within 0.03 Å of the higher symmetry of space group Fmmm.", "The opposed moments on Hf are too small to count in the order's name, and over 0.5 μB they would make it ferrimagnetic.", "This is the lowest state found from 16 collinear starts. The list's distances and energies, per Mn or Co atom, are from rougher runs with fewer k-points, on the structure relaxed from parallel spins. With the two compared states relaxed and with the full k-points, the best other state lies 77 meV per Mn or Co atom higher. The list leaves out further states, from +150 up."]}}